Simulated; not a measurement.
{"formula": "MnRh5Pd2", "space_group": "I4/mmm", "property": "electric field gradients and quadrupole couplings", "method": {"name": "r²SCAN", "program": "our DFT code", "known_error": "In our tests on 74 crystals, none a known magnet or with a U, 83 quadrupole couplings lay typically 10% from the measured ones, but small ones can be far off, and in four salts with nearly degenerate d orbitals Fe's Mössbauer splittings were mostly 1.6 to 3 times too large."}, "notes": ["The gradients are for atoms at rest. Vzz is the tensor's principal value of largest size. A coupling is the size of eQVzz/h, for the isotope's tabulated quadrupole moment Q (Stone, IAEA, INDC(NDS)-0833, 2021). A site's number counts its element's sites in the structure's order.", "The gradient at Pd is what is left of large parts that cancel. In our repeats of gradients over 0.3 × 10²¹ V/m² that passed our other checks, our DFT code's and VASP's sizes differed by over a quarter at 3 of 36 sites of Pd and 12 of 55 of Pt.", "The gradients are those of the magnetic state, whose order, uneven filling of the orbitals or slight distortion can give a site a gradient or an asymmetry that the structure's symmetry forbids. Where it makes a site's atoms differ, the largest is given. An NQR line leaves out the hyperfine field of that order, which would split it.", "The remaining notes are on the crystal's structure and ground state.", "A non-collinear magnetic order, of which none was calculated, may be lower.", "r²SCAN can give a metal moments that are too large, or that the real one lacks, and can choose the wrong order."], "caution": "Some of these results are doubtful; see the notes after them.", "values": {"sites": {"Mn": {"Vzz_1e21_V_per_m2": -0.07, "asymmetry": 0.14, "Vzz_axis": "along c", "isotope": "55Mn", "quadrupole_coupling_size_MHz": 0.537, "highest_NQR_line_MHz": 0.161}, "Rh1": {"Vzz_1e21_V_per_m2": -1.64, "asymmetry": 0.02}, "Rh2": {"Vzz_1e21_V_per_m2": 0.76, "asymmetry": 0.99}, "Pd": {"Vzz_1e21_V_per_m2": 0.75, "asymmetry": 0.88, "isotope": "105Pd", "quadrupole_coupling_size_MHz": 12.0, "highest_NQR_line_MHz": 3.24}}}, "structure": {"cell": {"a": 3.82, "c": 15.347}, "sites": [["Mn", "2a", 0, 0, 0], ["Rh", "2b", 0, 0, 0.5], ["Rh", "8g", 0, 0.5, 0.1203], ["Pd", "4e", 0, 0, 0.2505]], "relaxed_in": "r²SCAN", "starting_structure": "a calculated one from the Alexandria database"}, "ground_state": {"method": "r²SCAN", "program": "our DFT code", "energy_above_hull_meV_per_atom": 102, "magnetic_order": "antiferromagnetic"}, "notes_on_the_results": {"notes": ["At Mn, a coarser mesh of k-points changes the gradient by 31%.", "By Löwdin's projections, Mn's d orbitals hold 5.50 electrons, and dxy + dx²−y² − (dxz + dyz)/2 − dz² is 0.00, with z along the axis of Vzz. These counts move charge from anions to cations, so they compare only between sites with like neighbours, and to about 0.03 electron. A positive imbalance makes Vzz more positive, but uneven p orbitals, which aren't counted, often outweigh it.", "At Rh1, Rh2 and Pd, a coarser mesh of k-points may change the gradient by up to a quarter, or by 0.04 × 10²¹ V/m² where it is small.", "Where the asymmetry is near 1, Vzz's sign and axis say little."]}, "run_times": {"this_property": ["Our DFT code, r²SCAN single point with electric field gradients, 2 runs (16 atoms, spin-polarised): 36 s (400 k-points) and 63 s (864 k-points) on 16 vCPUs (AMD EPYC).", "Our DFT code, r²SCAN single point (16 atoms, 400 k-points, spin-polarised): 44 s on 16 vCPUs (AMD EPYC).", "Together these used 38 vCPU-minutes."]}}